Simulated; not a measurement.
{"formula": "MgSe", "space_group": "P6_3mc", "property": "core-level binding energy in X-ray photoemission", "of": {"line": "Se 3d5/2"}, "method": {"name": "HSE06 without the valence electrons' spin–orbit coupling, with a core electron taken out of one atom in a supercell of 48 atoms, and the valence electrons relaxed (ΔSCF)", "program": "dft", "known_error": "In our tests without moments, this calculation in HSE06 put 15 measured lines of elements past Ti too low by 0.4 to 2.8 eV, so only differences between one element's crystals should be set against measurements."}, "notes": ["The hole leaves the supercell charged. The DFT code adds 0.45 eV for its periodic images, with the electrons' permittivity of 4.2 to 4.3 that it gives in r²SCAN.", "Counted from the valence band's top, an energy tells as much of that top as of the atom's charge, and a spectrum that is counted from the Fermi level would lie higher.", "The energies are the calculation's own, with no measured line to set their scale. In the supercell, the DFT code's search for a lower state of the electrons was off. Satellites, vibrations and surfaces are left out.", "The remaining notes are on the crystal's structure and ground state.", "A real form can lie above another if it is made at high pressure or temperature. DFT can also misrank two forms, as r²SCAN puts rutile above anatase, and hcp Co above bcc.", "The gap in r²SCAN+rVV10 is typically 20 to 30% too narrow, by our tests."], "values": {"binding_energy_from_the_valence_band_top_eV": 51.78, "counted_from": "the valence band's top"}, "structure": {"cell": {"a": 4.21, "c": 6.789}, "sites": [["Mg", "2b", "1/3", "2/3", 0], ["Se", "2b", "1/3", "2/3", 0.3789]], "relaxed_in": "r²SCAN+rVV10", "starting_structure": "a calculated one from the Materials Project"}, "ground_state": {"method": "r²SCAN+rVV10", "program": "dft", "energy_above_hull_meV_per_atom": 19, "magnetic_order": "none"}, "notes_on_the_results": {"notes": ["The same calculation in plain r²SCAN gives 53.11 eV. Part of that difference is the core's own, and alike in all of the element's crystals.", "The remaining notes are on the crystal's structure and ground state.", "The crystal lies 19 meV per atom above another structure of this formula, a measured one (COD 9008673) in space group Fm-3m."]}, "run_times": {"this_property": ["HSE06 single point (4 atoms, 48 k-points): 11 s on 16 vCPUs (AMD EPYC).", "r²SCAN DFPT permittivity and Born charges with their ground state (4 atoms, 144 k-points, 144-point k-mesh for the density and further k-points of its own for the field's response): 18 s on 4 vCPUs (AMD EPYC).", "pydefect, image-charge correction: 3 s on 4 vCPUs (Intel Xeon).", "HSE06 ΔSCF core-level binding energy from a ground state and a spin-polarised core-hole run (48 atoms, 4 k-points): 33 min on 32 vCPUs (AMD EPYC).", "r²SCAN+rVV10 single point (4 atoms, 48 k-points): 5 s on 4 vCPUs (AMD EPYC).", "r²SCAN single point (4 atoms, 48 k-points): 3 s on 4 vCPUs (AMD EPYC).", "r²SCAN ΔSCF core-level binding energy from a ground state and a spin-polarised core-hole run (48 atoms, 4 k-points): 54 s on 16 vCPUs (AMD EPYC).", "Together these used 18 vCPU-hours."]}}